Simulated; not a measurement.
{"formula": "YSF", "space_group": "P4/nmm", "property": "vacancy", "of": {"defect": "S vacancy", "charge": 0}, "method": {"name": "r²SCAN supercell, relaxed in a fixed cell", "program": "dft", "known_error": "In 25 pure metals the vacancy's energy was 0.3 eV from the measured one on average and up to 1.1 eV off, and five vacancies other than O's in compounds with a gap were 0.2 to 1.1 eV too low; no alloy or metallic compound was checked, and of magnetic compounds only two oxides, whose O vacancies were 0.3 and 0.9 eV too high."}, "notes": ["It is in a supercell of 60 atoms that repeats every 10.9 Å.", "In the compound the chemical potential of S is at most its element's, and wherever it is lower, the vacancy costs less by as much.", "This functional tends to spread electrons that may really be localised, with a distortion and a deep level, and no starting structure was made to localise a single one.", "Only the neutral defect was calculated, though in a crystal with a gap a charged one may cost less.", "The remaining notes are on the crystal's structure and ground state.", "The gap in r²SCAN is typically 20 to 30% too narrow, by our tests."], "caution": "Some of these results are doubtful; see the notes after them.", "structure": {"origin_choice": 2, "cell": {"a": 3.777, "c": 6.822}, "sites": [["Y", "2c", 0.25, 0.25, 0.227], ["S", "2c", 0.25, 0.25, 0.6457], ["F", "2a", 0.75, 0.25, 0]], "relaxed_in": "r²SCAN", "starting_structure": "a calculated one from the Materials Project"}, "values": {"formation_energy_with_its_atom_put_in_its_element_eV": 3.91, "the_same_with_no_atom_moved_eV": 4.36, "element_as": "orthorhombic S₈ (space group Fddd)", "change_of_net_moment_muB": 0.1}, "ground_state": {"method": "r²SCAN", "program": "dft", "energy_above_hull_meV_per_atom": 0, "magnetic_order": "none"}, "notes_on_the_results": {"notes": ["The energy with no atom moved is rough, since it adds the gain by relaxing as found on the relaxation's coarser k-points.", "Relaxing moves the nearest atoms: 5 Y by 0.01 Å outwards; 4 F by 0.08 Å inwards; 4 S by 0.06 Å inwards.", "The crystal's gap in r²SCAN is 1.77 eV, and the vacancy leaves 2.0 electrons in the conduction band or near it. Electrons or holes crowd the band of so small a cell, and an estimate of that, 0.71 eV, has been taken off the energy. Even so, the vacancy's energy can lie 0.5 eV from a lone one's.", "The final run's finer k-points lowered the vacancy's energy by 0.15 eV, which is included. A learned potential (PET-OMat) gave DFT its first guess, and found no other low minimum by pushing the atoms around this vacancy.", "The remaining notes are on the crystal's structure and ground state.", "Only estimates put some other structures of this formula higher, so one may still be lower. They rest partly on a stored DFT result in the DFT code's r²SCAN, and partly on a structure that a learned potential relaxed, and DFT didn't."]}, "run_times": {"this_property": ["The learned potential PET-OMat, relaxations of a supercell with a vacancy (59 atoms, 1 defect position): 25 s on 16 vCPUs (Intel Xeon).", "r²SCAN relaxation in a fixed cell, 3 runs (2×2×2 k-mesh): from 29 s (59 atoms, spin-polarised, 2 steps) to 33 s (59 atoms, 6 steps) on 16 vCPUs (Intel Xeon), summing to 93 s.", "r²SCAN single point, 4 runs (59 atoms, spin-polarised): from 15 s (2×2×2 k-mesh) to 45 s (16 k-points) on 16 vCPUs, summing to 1.7 min.", "r²SCAN single point, 2 runs (6 atoms): 4 s (80 k-points) and 8 s (160 k-points) on 4 vCPUs (Intel Xeon).", "Together these used 59 vCPU-minutes.", "Its runs, timed or not, include those on the perfect crystal, but not any shared ones behind its element's energy."]}}